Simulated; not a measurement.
{"formula": "Hf3CrCo8", "space_group": "R3m", "property": "electric field gradients and quadrupole couplings", "method": {"name": "r²SCAN", "program": "dft", "known_error": "In our tests on 74 crystals, none a known magnet or with a U, 83 quadrupole couplings lay typically 10% from the measured ones, but small ones can be far off, and in four salts with nearly degenerate d orbitals Fe's Mössbauer splittings were mostly 1.6 to 3 times too large."}, "notes": ["The gradients are for atoms at rest. Vzz is the tensor's principal value of largest size. A coupling is the size of eQVzz/h, for the isotope's tabulated quadrupole moment Q (Stone, IAEA, INDC(NDS)-0833, 2021). A site's number counts its element's sites in the structure's order.", "Spin–orbit coupling is left out, which can move the gradients at and beside Hf. In our tests it moved some heavy elements' by next to nothing, and Bi's in Bi₂Se₃ by over half.", "The gradients are those of the magnetic state, whose order, uneven filling of the orbitals or slight distortion can give a site a gradient or an asymmetry that the structure's symmetry forbids. Where it makes a site's atoms differ, the largest is given. An NQR line leaves out the hyperfine field of that order, which would split it.", "The remaining notes are on the crystal's structure and ground state.", "r²SCAN puts the magnetic metals Cr, Fe and Co too low in energy beside many of their compounds, so one that has been made can seem unstable, most of all where that element is among its competing phases.", "r²SCAN can give a metal moments that are too large, or that the real one lacks, and can choose the wrong order."], "caution": "Some of these results are doubtful; see the notes after them.", "structure": {"cell": {"a": 4.828, "c": 23.691}, "sites": [["Hf", "3a", 0, 0, 0], ["Hf", "3a", 0, 0, 0.1289], ["Hf", "3a", 0, 0, 0.5117], ["Cr", "3a", 0, 0, 0.6322], ["Co", "3a", 0, 0, 0.3173], ["Co", "3a", 0, 0, 0.817], ["Co", "9b", 0.1668, 0.8332, 0.4007], ["Co", "9b", 0.1667, 0.8333, 0.9007]], "relaxed_in": "r²SCAN", "starting_structure": "a calculated one from the Alexandria database"}, "values": {"sites": {"Hf1": {"Vzz_1e21_V_per_m2": 1.05, "asymmetry": 0.0, "isotope": "177Hf", "quadrupole_coupling_size_MHz": 85.3, "highest_NQR_line_MHz": 18.3}, "Hf2": {"Vzz_1e21_V_per_m2": -0.57, "asymmetry": 0.0, "isotope": "177Hf", "quadrupole_coupling_size_MHz": 46.2, "highest_NQR_line_MHz": 9.9}, "Hf3": {"Vzz_1e21_V_per_m2": 1.85, "asymmetry": 0.0, "isotope": "177Hf", "quadrupole_coupling_size_MHz": 151, "highest_NQR_line_MHz": 32.3}, "Cr": {"Vzz_1e21_V_per_m2": 0.37, "asymmetry": 0.0, "isotope": "53Cr", "quadrupole_coupling_size_MHz": 1.35, "highest_NQR_line_MHz": 0.674}, "Co1": {"Vzz_1e21_V_per_m2": -3.31, "asymmetry": 0.0, "Vzz_axis": "along c", "isotope": "59Co", "quadrupole_coupling_size_MHz": 33.6, "highest_NQR_line_MHz": 7.2}, "Co2": {"Vzz_1e21_V_per_m2": -4.46, "asymmetry": 0.0, "Vzz_axis": "along c", "isotope": "59Co", "quadrupole_coupling_size_MHz": 45.3, "highest_NQR_line_MHz": 9.71}, "Co3": {"Vzz_1e21_V_per_m2": -4.1, "asymmetry": 0.15, "Vzz_axis": "at 34° to its shortest bond (to Co)", "isotope": "59Co", "quadrupole_coupling_size_MHz": 41.7, "highest_NQR_line_MHz": 8.91}, "Co4": {"Vzz_1e21_V_per_m2": -3.79, "asymmetry": 0.11, "Vzz_axis": "at 34° to its shortest bond (to Co)", "isotope": "59Co", "quadrupole_coupling_size_MHz": 38.5, "highest_NQR_line_MHz": 8.25}}}, "ground_state": {"method": "r²SCAN", "program": "dft", "energy_above_hull_meV_per_atom": 31, "magnetic_order": "ferromagnetic"}, "notes_on_the_results": {"notes": ["By Löwdin's projections, Co2's d orbitals hold 7.79 electrons, and dxy + dx²−y² − (dxz + dyz)/2 − dz² is +0.01, with z along the axis of Vzz; Co3's d orbitals hold 7.79 electrons, and dxy + dx²−y² − (dxz + dyz)/2 − dz² is 0.00, with z along the axis of Vzz; Co4's d orbitals hold 7.78 electrons, and dxy + dx²−y² − (dxz + dyz)/2 − dz² is +0.01, with z along the axis of Vzz. These counts move charge from anions to cations, so they compare only between sites with like neighbours, and to about 0.03 electron. A positive imbalance makes Vzz more positive, but uneven p orbitals, which aren't counted, often outweigh it.", "At Hf1, Hf2, Hf3 and Cr, a coarser mesh of k-points may change the gradient by up to a quarter, or by 0.04 × 10²¹ V/m² where it is small."]}, "run_times": {"this_property": ["r²SCAN single point with electric field gradients, 2 runs (12 atoms, spin-polarised): 71 s (500 k-points) and 3.0 min (1,323 k-points) on 16 vCPUs (Intel Xeon).", "r²SCAN single point (12 atoms, 784 k-points, spin-polarised): 73 s on 16 vCPUs (AMD EPYC).", "Together these used 86 vCPU-minutes."]}}